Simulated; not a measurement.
{"formula": "Nb3V3Pt2", "space_group": "Pmm2", "property": "magnetic ground state among collinear orders", "method": {"name": "r²SCAN", "program": "dft", "known_error": "On metals of V to Ni other than oxides and halides in our tests, it told rightly whether a magnet has a net moment or is an antiferromagnet in 82 of 96, made strong magnets' net moments 14% too large on average, and gave moments to 13 of 22 that have no magnetic order. Its competing phases and elements may have used any of our builds. Put on one zero, their energies agreed within 0.13 meV per atom in nine of ten, but about one magnetic run in fifty ended in another state."}, "notes": ["The moments are spins alone, and a site's is that within a sphere whose radius is about 0.4 of its atom's shortest bond.", "A label such as Nb1 counts that element's sites, in the structure's order.", "The values with spin–orbit coupling rest on a further run, with no atom moved and the spins started along c. All the others leave it out.", "The polarisation is averaged over about 0.1 eV.", "Moments that are too large can reverse the polarisation's sign, as they do in iron.", "In our tests r²SCAN made most magnetic metals' net moments too large, a few by over half. A weak moment can be several times too large, and even a large one may not be real."], "caution": "Some of these results are doubtful; see the notes after them.", "structure": {"cell": {"a": 5.004, "b": 5.053, "c": 4.996}, "sites": [["Nb", "1a", 0, 0, 0], ["Nb", "2h", 0.5, 0.2501, 0.2643], ["V", "1a", 0, 0, 0.5007], ["V", "2f", 0.2487, 0.5, 0.7513], ["Pt", "1b", 0, 0.5, 0.2569], ["Pt", "1c", 0.5, 0, 0.7576]], "relaxed_in": "r²SCAN", "starting_structure": "a calculated one from the Open Quantum Materials Database"}, "values": {"magnetic_order": "ferrimagnetic", "kind_of_order_is_decided_in_this_method": false, "net_moment_μB_per_formula_unit": 0.59, "magnetisation_T": 0.055, "site_moments_μB": {"Nb1": -0.07, "V1": 0.55, "V2": [1.41, -1.41]}, "spin_polarisation_at_fermi_level_percent": 16, "with_spin_orbit": {"sizes_of_spin_moments_μB": {"V": {"from": 0.46, "to": 1.4}}, "net_spin_moment_μB_per_formula_unit": 0.49}, "without_it_on_the_same_k_points": {"sizes_of_spin_moments_μB": {"V": {"from": 0.48, "to": 1.41}}, "net_spin_moment_μB_per_formula_unit": 0.51}, "list_of_orders": [{"order": "the ground state's order (spins opposed in all of the V2–V2 pairs at 2.49 Å, half of the V1–V2 pairs at 3.09 Å, none of the V1–V1 pairs at 4.99 Å and none at 5.06 Å)", "energy_meV_per_magnetic_atom": -50}, {"order": "spins opposed in all of the V2–V2 pairs at 2.49 Å, half of the V1–V2 pairs at 3.09 Å, none of the V1–V1 pairs at 4.99 Å and all at 5.06 Å", "energy_meV_per_magnetic_atom": -27}, {"order": "spins opposed in all of the V2–V2 pairs at 2.49 Å, half of the V1–V2 pairs at 3.09 Å, half of the V1–V1 pairs at 4.99 Å and all at 5.06 Å", "energy_meV_per_magnetic_atom": -19.2}, {"order": "spins opposed in none of the V2–V2 pairs at 2.49 Å, all of the V1–V2 pairs at 3.09 Å, none of the V1–V1 pairs at 4.99 Å and none at 5.06 Å (0.8 μB on V)", "energy_meV_per_magnetic_atom": 0}]}, "ground_state": {"method": "r²SCAN", "program": "dft", "energy_above_hull_meV_per_atom": 32}, "notes_on_the_results": {"notes": ["By their coarse meshes of k-points, the list's energies can be several meV off.", "The magnetic order is undecided, since most of the net moment is that of V spins, alone or in chains or layers, on which the other spins' couplings largely cancel, and no order was obtained that differs only in that these alternate. The values are for the one that ends lowest. Spins are opposed in all of the V2–V2 pairs at 2.49 Å and in all at 2.51 Å.", "This is the lowest state found from 18 collinear starts. The list's distances and energies, per V, are from rougher runs with fewer k-points, on the structure relaxed from parallel spins. With the two compared states relaxed and with the full k-points, this state lies 52 meV per V below the state that parallel spins led to. Some spins of a parallel start turned over by themselves, so there is no relaxed parallel state to compare with. The list leaves out further states, from −12.8 up."]}}